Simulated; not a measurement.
{"formula": "SrBi2Ta2O9", "space_group": "Cmc2_1", "property": "a dopant's or impurity's charge states, levels and formation energy", "of": {"defect": "interstitial Mg"}, "series": ["Guests between the atoms in SrBi2Ta2O9 (Cmc2_1)", "Mg between the atoms in different crystals"], "results": {"r²SCAN": {"method": {"name": "r²SCAN supercell at one k-point, searched from several starting structures in PBEsol, corrected for its size, and set against HSE06's band edges, with the energies of the states that are stable or nearly so from a larger supercell of 252 atoms", "program": "VASP 6.6.1 for the supercells and the alignment of the band edges, and our DFT code for the host's permittivities, gap in HSE06 and competing phases, with our own scripts for the search, the relaxations and the size correction", "known_error": "As it's run here, against 10 measured levels of interstitials (all in Si or Ge), this method was 0.08 eV off on average, or 7% of the gap (18% at worst), where guessing mid-gap is 27% off. Any that it didn't find in the gap (2) count as at its edge. That passed our mark. The tests of the method as it's run here weren't blind: the calculation, and our rules for which values count, were refined after results on those cases had been seen, though nothing was fitted to them. Formation energies were checked only for 8 interstitial 3d metals in Si, and were 0.43 eV (16%) from measured ones on average, and mostly too low.", "formation_energies": "They are VASP's, all lowered by 0.04 eV, which is our DFT code's difference from it on single points at a charge of +2, each with its own elements. That is because VASP's PAW files here are lighter."}, "values": {"host_band_gap_in_HSE06_eV": 3.77, "stable_charges": [2, 0], "further_charges_may_be_stable": true, "transition_levels": [{"charges": "+2/0", "above_valence_band_eV": 3.7, "below_conduction_band_eV": 0.07}], "formation_energy_with_fermi_level_at_valence_band_top_eV": {"+2": -3.06, "0": 4.34}, "formation_energy_with_fermi_level_in_mid_gap_eV": 0.71, "growth_for_these_energies": {"favours_the_defect": "most", "chemical_potentials_from_elements_at_0_K_eV": {"Mg": -3.72}, "in_equilibrium_with": ["elemental Bi", "solid Mg₄Ta₂O₉ from the Materials Project", "solid Sr₃MgTa₂O₉ from our own calculations"]}}, "bader_charges": {"method": "Bader's partition of r²SCAN's density in our DFT code, on VASP's structures and spins, in units of e. They are usually much smaller than formal charges.", "by_the_cell's_charge": {"+2": {"guest": 1.73, "nearest_neighbours": [{"element": "O", "count": 5, "mean_charge": -1.31, "in_the_perfect_crystal": -1.23}]}, "0": {"guest": 1.7, "nearest_neighbours": [{"element": "O", "count": 3, "mean_charge": -1.34, "in_the_perfect_crystal": -1.23}]}}}, "second_code": {"method": "Our DFT code repeated the stable states in r²SCAN as single points on VASP's structures and spins, with its own PAW files and its own energies of the elements. It then searched each for a lower electronic state, with the spin free and the atoms held. The structures, the band edges, any change in a larger supercell and any hydrogen-like estimate are taken from the first calculation, so those aren't checked.", "levels_above_valence_band": {"(+2/0)": {"VASP_eV": 3.7, "dft_eV": 3.71, "difference_as_percent_of_the_gap": 0.2}}, "formation_energy_from_the_elements_in_mid_gap": {"VASP_eV": -2.97, "dft_eV": -3.01, "difference_as_percent": -1.3}, "search_by_charge": {"+2": "It found no state more than 0.05 eV lower.", "0": "It found no state more than 0.05 eV lower."}}}, "HSE06": {"method": {"name": "HSE06 supercell at one k-point, with the atoms relaxed from where r²SCAN left them after a search in PBEsol, and corrected for its size, with r²SCAN's changes of energy in a larger supercell of 252 atoms", "program": "Our DFT code, after the semilocal runs in VASP 6.6.1, with our own scripts for the search, the relaxations and the size correction", "known_error": "As it's run here, against 9 measured levels of interstitials (all in Si or Ge), this method was 0.13 eV off on average, or 12% of the gap (28% at worst), where guessing mid-gap is 26% off. Any that it didn't find in the gap (2) count as at its edge. That missed our pass mark, since it lacked over a fifth of the levels. It gave no value for 1 more. The tests of the method as it's run here weren't blind: the calculation, and our rules for which values count, were refined after results on those cases had been seen, though nothing was fitted to them."}, "values": {"host_band_gap_eV": 3.76, "stable_charges": [2, 0], "further_charges_may_be_stable": true, "transition_levels": [{"charges": "+2/0", "above_valence_band_eV": 3.61, "below_conduction_band_eV": 0.15}]}}, "DD-RSH-CAM": {"method": {"name": "DD-RSH-CAM supercell at one k-point, with the atoms relaxed from where r²SCAN left them after a search in PBEsol, and corrected for its size, with r²SCAN's changes of energy in a larger supercell of 252 atoms", "program": "Our DFT code, after the semilocal runs in VASP 6.6.1, with our own scripts for the search, the relaxations and the size correction", "known_error": "As it's run here, against 9 measured levels of interstitials (all in Si or Ge), this method was 0.23 eV off on average, or 20% of the gap (54% at worst), and mostly too high, where guessing mid-gap is 26% off. Any that it didn't find in the gap (2) count as at its edge. That missed our pass mark, since it lacked over a fifth of the levels. It gave no value for 1 more. The tests of the method as it's run here weren't blind: the calculation, and our rules for which values count, were refined after results on those cases had been seen, though nothing was fitted to them."}, "values": {"host_band_gap_eV": 4.43, "stable_charges": [2, 0], "further_charges_may_be_stable": true, "transition_levels": [{"charges": "+2/0", "above_valence_band_eV": 4.02, "below_conduction_band_eV": 0.42}]}}}, "agreement": "The functionals r²SCAN, HSE06 and DD-RSH-CAM agree that this defect can turn positive (a donor level), and that it is stable at a charge of +2 and 0. A level counts here however deep it is, and needn't dope the crystal. Further charges may be stable in each. The one level that can be compared is (+2/0): r²SCAN, HSE06 and DD-RSH-CAM put it 98%, 96% and 91% of the way up their gaps, and differ by 7% of the gap. These results aren't independent: the hybrids start from r²SCAN's structures and spins, or from each other's, and try no other charge, and r²SCAN takes HSE06's band edges.", "formation_energy_from_the_elements_in_mid_gap": {"about": "The guest comes from its element at 0 K, and any atom that it replaces returns to its own, so no compound limits their chemical potentials. The Fermi level is in the middle of HSE06's gap, and each method has its own lowest charge there. The elements have r²SCAN's structures and magnetic orders in each method, but for weak moments and moves worth under 0.05 eV, and any change that r²SCAN found in a larger supercell is added in each. Unless it's noted otherwise, the r²SCAN and rev-vdW-DF2 values are VASP's, shifted by our DFT code's difference from it on single points in r²SCAN. The HSE06 value comes from the same code and supercells as its levels, with no dispersion forces. The rev-vdW-DF2 value comes from single points in VASP on r²SCAN's structures and spins, at each charge within 0.5 eV of the lowest in r²SCAN. HSE06's and rev-vdW-DF2's formation energies haven't been checked against measurements.", "r²SCAN": {"program": "VASP, shifted towards our DFT code", "charge": 2, "energy_eV": -3.01}, "HSE06": {"program": "our DFT code", "charge": 2, "energy_eV": -2.87, "by_charge_with_fermi_level_at_valence_band_top_eV": {"+2": -6.63, "0": 0.59}}, "rev-vdW-DF2": {"program": "VASP, shifted towards our DFT code", "charge": 2, "energy_eV": -2.75}, "agreement": {"on_the_sign": "they agree", "spread_eV": 0.26, "spread_as_percent_of_the_mean_size": 9}}, "explaining_quantities": {"about": "These are for the first supercell, and the charges that came out stable, except those whose energy is only an estimate. Each functional relaxes from the last one's structure, and stops once it's predicted to gain under 8 meV more (16 in r²SCAN, after its first step), so distances may be a few hundredths of an Å off its own minimum, or still the last one's. One k-point can split bonds that should be equal, by as much as 6% for a soft centre in a narrow gap, and so a splitting of that size doesn't show a real distortion. A guest's move off its site may be false too. Orbitals are Kohn–Sham ones at the supercell's one k-point, which misses the band edges, and count from that functional's own valence-band top with no correction for the cell's charge, so they aren't transition levels. The nearest atoms needn't all be bonded.", "host_band_edges_on_r²SCAN's_structure_with_the_mean_potentials_aligned": {"r²SCAN": {"valence_band_top_eV": 0.0, "conduction_band_bottom_eV": 2.92}, "HSE06": {"valence_band_top_eV": -0.57, "conduction_band_bottom_eV": 3.2}}, "host_static_permittivity_in_r²SCAN_principal_values": [65.8, 75.7, 85.4], "r²SCAN": {"moments_and_shares": "within VASP's atomic spheres", "by_charge": {"+2": {"nearest_atoms_Å": {"O": [1.9, 1.92, 1.94, 2.0, 2.27]}, "largest_move_of_a_host_atom_Å": 1.15, "the_cell's_moment_μB": 0, "highest_filled_orbital": {"eV": 0.01, "percent_on_the_guest": 0}, "lowest_empty_orbital": {"eV": 3.28, "percent_on_the_guest": 0}}, "0": {"nearest_atoms_Å": {"O": [1.9, 1.91, 1.94], "Bi": [2.67]}, "largest_move_of_a_host_atom_Å": 1.64, "the_cell's_moment_μB": 0, "highest_filled_orbital": {"eV": 2.18, "percent_on_the_guest": 3}, "lowest_empty_orbital": {"eV": 3.19, "percent_on_the_guest": 0}}}}, "HSE06": {"moments_and_shares": "Hirshfeld's and Voronoi's, in our DFT code", "by_charge": {"+2": {"nearest_atoms_Å": {"O": [1.9, 1.92, 1.93, 2.0, 2.36]}, "largest_move_of_a_host_atom_Å": 1.19, "the_cell's_moment_μB": 0, "highest_filled_orbital": {"eV": 0.01, "percent_on_the_guest": 0}, "lowest_empty_orbital": {"eV": 4.16, "percent_on_the_guest": 0}}, "0": {"nearest_atoms_Å": {"O": [1.9, 1.91, 1.94], "Bi": [2.67]}, "largest_move_of_a_host_atom_Å": 1.66, "the_cell's_moment_μB": 0, "highest_filled_orbital": {"eV": 2.33, "percent_on_the_guest": 10}, "lowest_empty_orbital": {"eV": 4.09, "percent_on_the_guest": 0}}}}, "DD-RSH-CAM": {"moments_and_shares": "Hirshfeld's and Voronoi's, in our DFT code", "by_charge": {"+2": {"nearest_atoms_Å": {"O": [1.89, 1.91, 1.92, 1.97]}, "largest_move_of_a_host_atom_Å": 1.23, "the_cell's_moment_μB": 0, "highest_filled_orbital": {"eV": 0.04, "percent_on_the_guest": 0}, "lowest_empty_orbital": {"eV": 4.85, "percent_on_the_guest": 0}}, "0": {"nearest_atoms_Å": {"O": [1.89, 1.9, 1.92], "Bi": [2.68]}, "largest_move_of_a_host_atom_Å": 1.65, "the_cell's_moment_μB": 0, "highest_filled_orbital": {"eV": 2.43, "percent_on_the_guest": 10}, "lowest_empty_orbital": {"eV": 4.77, "percent_on_the_guest": 0}}}}}, "structure": {"host": {"relaxed_in": "r²SCAN", "relaxed_by": "our DFT code", "cell": {"a": 25.143, "b": 5.553, "c": 5.558}, "sites": [["Sr", "4a", 0, 0.2478, 0], ["Bi", "8b", 0.1999, 0.2819, 0.0875], ["Ta", "8b", 0.0833, 0.2521, 0.4973], ["O", "4a", 0, 0.2068, 0.4833], ["O", "8b", 0.0675, 0.4914, 0.7453], ["O", "8b", 0.0836, 0.0127, 0.2263], ["O", "8b", 0.1567, 0.317, 0.4776], ["O", "8b", 0.2503, 0.0204, 0.2961]], "starting_structure": "a measured one from the Crystallography Open Database"}, "defect_in_r²SCAN": {"supercell_vectors_Å": [[0.0, 0.0, -11.117], [0.0, 11.105, -5.558], [12.571, -2.776, 0.0]], "the_16_nearest_atoms_from_the_guest_by_charge_Å": {"+2": [["O", -1.79, -0.57, -0.29], ["O", 0.31, 1.11, -1.54], ["O", 0.27, 1.34, 1.37], ["O", 0.66, -1.5, 1.15], ["O", 0.47, -1.63, -1.51], ["Bi", 2.66, -0.82, 0.2], ["Bi", -0.71, -0.37, -2.93], ["Bi", -0.63, -2.99, 0.11], ["Bi", -0.83, 2.94, 0.16], ["Bi", -0.74, -0.43, 3.08], ["O", 2.88, 2.17, -0.44], ["Ta", -3.61, -0.22, -0.29], ["O", 2.92, -0.08, 2.26], ["Bi", 1.79, 2.3, -2.48], ["Bi", 1.65, 2.35, 2.73], ["O", -3.63, 1.25, 0.99]], "0": [["O", 1.23, 1.4, -0.35], ["O", -1.13, 0.2, -1.52], ["O", -1.22, 0.41, 1.45], ["Bi", 0.74, -2.48, 0.67], ["O", 1.27, -0.85, 2.37], ["Bi", -2.52, 1.8, 0.24], ["Bi", 0.06, 1.5, -2.78], ["O", -1.36, -2.52, 1.44], ["Bi", 0.07, 1.45, 2.95], ["O", -1.13, -2.84, -1.37], ["O", -1.13, 2.89, -1.43], ["Ta", 3.09, 1.57, -0.3], ["O", 1.22, -0.83, -3.21], ["O", -1.18, 3.11, 1.37], ["O", 3.5, 0.24, 1.09], ["Bi", -2.29, -1.41, -2.52]]}}}, "notes": {"on all the methods": ["Charges from +2 to 0 were calculated, in a supercell of 112 atoms whose images lie 11.1 Å apart. There, at one mean-value k-point, away from Γ, VASP relaxed 75 defect structures with PBEsol, and then, with r²SCAN, the best at each charge that the defect held. A relaxation stops, often at its first step in the second functional, once it is predicted to gain under 4 meV more in the first or 8 meV in the second (16 after its first step), and that gain is counted. One that runs out of steps may have up to 50 meV left. The size correction (after Kumagai and Oba) uses a static permittivity of 66 to 85 by axis. Of the structures in PBEsol, 24 began from random places, at charges of +2 and 0, and nine of these came to no usable end. Where PBEsol left other forms near the best there, the lowest few were relaxed in r²SCAN too. Last, four in PBEsol began from the best structure of a nearby charge. That stage found no clearly lower state that is counted. Since the first supercell's size can decide between close structures, one more of them, at a charge of +2, was relaxed in r²SCAN in a larger one too. For the charge +2 such a structure lies 0.12 eV (3% of HSE06's gap) below the earlier choice there, and 0.04 eV below it in the first supercell. It takes that one's place in both cells. A structure that was replaced didn't go on to the hybrids, in which it could be the lower.", "No run was made at a negative charge, since the search stops where PBEsol shows no level of the defect's own for more electrons, so such a state isn't ruled out.", "Only its likeliest places and some random ones were calculated, so a lower one may have been missed.", "A guest that takes a host atom's site, and leaves that atom between the others, can count as this defect too, but the search often misses such forms. The values aren't compared with those of the two as separate defects, which may cost less.", "Only the nearest neighbours are listed, so longer bonds may be left out.", "Every value leaves out spin–orbit coupling, which in r²SCAN narrows the host's gap by 0.02 eV (1%).", "The host was relaxed with its symmetry kept. On a coarser k-mesh that both codes took, VASP's gap with the supercell's PAW files differs from our DFT code's in HSE06 by −0.061 eV (−1.6%), and in DD-RSH-CAM by −0.062 eV (−1.4%). The conduction-band bottom is set by our DFT code's gap, so depths below it from VASP's cells would change by as much against VASP's own.", "DD-RSH-CAM's share of exact exchange comes from the electronic permittivity in r²SCAN, and wasn't made self-consistent. Fitted to the screening in the random-phase approximation on r²SCAN's bands, its inverse range is 1.40 Å⁻¹.", "The search can still miss a lower structure. In 91 settled defects of a random sample, twelve further random starting structures at each charge that they held lowered the least energy at some Fermi level by over 0.1 eV in 11, in r²SCAN's first supercell. The median of those falls was 0.4 eV (17% of the gap), and the largest 1.9 eV. Counting unstable charges too, 27 of 424 states fell by over 0.1 eV. This record's values include no such further random structures.", "To scale any error here, 0.1 eV is 2.7% of this crystal's gap in HSE06. The tests and other runs of ours that the methods' notes cite mostly used earlier builds of the programs."], "on r²SCAN": ["Aligned by the mean electrostatic potential, HSE06's valence-band top lies 0.57 eV below r²SCAN's, and its conduction-band bottom 0.28 eV above r²SCAN's, whose gap is 2.92 eV with the supercell's settings. Unless it is said below, a deep level stays put while those edges move, so its depth changes by that edge's shift.", "With r²SCAN, VASP also relaxed the states that are stable or nearly so in a larger supercell, of 252 atoms whose images lie 15.1 Å apart, and corrected them likewise. That changed their energies by −0.05 eV at +2, −0.08 eV at +1 and −0.13 eV at 0. The results include those changes, while the structures are the first cell's. Any other charge takes the change of the nearest one that was repeated, or of that one's earlier structure where the larger cell chose another. Counting from the valence-band top, and with the structures that the larger cell chose, the first cell alone gave (+2/0) at 3.74 eV.", "The level (+2/0) takes more than one electron at once, but there the charge +1 lies 0.06 eV higher by a hydrogen-like estimate, so near that a negative U isn't shown.", "At a charge of +2, it has 5 O at 1.90 to 2.27 Å, and one Bi atom has moved 1.2 Å away from it. At a charge of 0, it has 3 O at 1.90 to 1.94 Å, and one Bi atom has moved 1.6 Å away from it.", "From its element at 0 K, whatever else that would form, it costs 3.72 eV less.", "O₂ is taken as no richer than at 1000 K and 1 bar, and all else is at 0 K. With the Fermi level less than 1.53 eV above the valence-band top its energy is below zero, so it would form until it had pushed the Fermi level back.", "The level (+2/0) lies inside r²SCAN's own conduction band, and would leave the gap if it moved with that edge to HSE06's. In such a compound of Bi and Ta, HSE06's gap may be too wide as well as too narrow, and the levels' depths err with it. The edges' error also passes into the formation energies of charged states, and of those with a shallow or localised carrier.", "The chemical potentials rest on energies at 0 K in r²SCAN, by our DFT code, of the elements, the host and any competing phases, each relaxed within its symmetry and searched for lower magnetic states in small cells. Those phases were picked from lists of known and predicted crystals by earlier calculations and learned potentials' estimates, so one may have been missed. Unmeasured cells that seem to be only the host with a little of the guest weren't counted.", "Between the charges +2 and 0 this Mg's Bader charge changes by only 0.03 e, so the carriers that make that difference probably lie mostly on the host's atoms."], "on HSE06": ["Our DFT code then relaxed the perfect cell and three of the defect's structures in HSE06, on the same lattice. The perfect cell's atoms moved by up to 0.07 Å, which gained 0.29 eV, and the defect's structures were given the same moves beforehand. The valence-band top and the gap of 3.76 eV are HSE06's by our DFT code for the crystal's own cell, whose atoms were relaxed likewise, but on a k-mesh and with its symmetry kept. That narrowed the gap by 0.01 eV.", "At each structure's end our DFT code searched for a lower electronic state, with the net spin free. The atoms were held in that search, so it can miss a state that is lower only once they have moved. For the states that count it found none more than 0.03 eV lower.", "With r²SCAN, VASP also relaxed the states that are stable or nearly so in a larger supercell, of 252 atoms whose images lie 15.1 Å apart, and corrected them likewise. That changed their energies by −0.05 eV at +2, −0.08 eV at +1 and −0.13 eV at 0. HSE06 wasn't run in that cell, and its energies at those charges are given the same changes. Any other charge takes the change of the nearest one that was repeated, or of that one's earlier structure where the larger cell chose another.", "As the Fermi level rises through the gap, the defect's charge goes from +2 to 0. (+2/0) lies 3.61 eV above the valence-band top and 0.15 eV below the conduction-band bottom. It takes more than one electron at once (negative U), and there the charge +1 lies 0.14 eV higher by a hydrogen-like estimate. No negative state was found to be stable in the gap.", "Counting from the valence-band top, the study from r²SCAN's energies, in HSE06's gap of 3.77 eV on r²SCAN's structure, has (+2/0) at 3.70 eV.", "At a charge of +2, it has 4 O at 1.90 to 2.00 Å, and one Bi atom has moved 1.2 Å away from it. At a charge of 0, it has 3 O at 1.90 to 1.94 Å, and one Bi atom has moved 1.7 Å away from it.", "The defect's own relaxation in HSE06 gained 0.15 eV at +2, 0.10 eV at +1 and 0.11 eV at 0.", "In such a compound of Bi and Ta, HSE06's gap may be too wide as well as too narrow, and the levels' depths err with it."], "on DD-RSH-CAM": ["Our DFT code then relaxed the perfect cell and three of the defect's structures in DD-RSH-CAM, on the same lattice. The perfect cell's atoms moved by up to 0.13 Å, which gained 1.07 eV, and the defect's structures were given the same moves beforehand. The valence-band top and the gap of 4.43 eV are DD-RSH-CAM's by our DFT code for the crystal's own cell, whose atoms were relaxed likewise, but on a k-mesh and with its symmetry kept. That narrowed the gap by 0.03 eV. DD-RSH-CAM's share of exact exchange falls from 100% at short range to 19% at long range, which is the inverse of the crystal's electronic permittivity, and is half way between at 0.3 Å. Where a band edge is made of d levels whose shell isn't full, DD-RSH-CAM's gap can be far too wide: by 1 to 3 eV in the monoxides from MnO to NiO (Liu et al., 2020, J. Phys.: Condens. Matter 32, 015502). In our tests it is 0.7 eV too wide in TiO₂, whose shell is empty, and in LiCoO₂, whose cobalt has no moment, it is 6.5 eV where HSE06 gives 4.2.", "At each structure's end our DFT code searched for a lower electronic state, with the net spin free. The atoms were held in that search, so it can miss a state that is lower only once they have moved. For the states that count it found none more than 0.03 eV lower.", "With r²SCAN, VASP also relaxed the states that are stable or nearly so in a larger supercell, of 252 atoms whose images lie 15.1 Å apart, and corrected them likewise. That changed their energies by −0.05 eV at +2, −0.08 eV at +1 and −0.13 eV at 0. DD-RSH-CAM wasn't run in that cell, and its energies at those charges are given the same changes. Any other charge takes the change of the nearest one that was repeated, or of that one's earlier structure where the larger cell chose another.", "As the Fermi level rises through the gap, the defect's charge goes from +2 to 0. (+2/0) lies 4.02 eV above the valence-band top and 0.42 eV below the conduction-band bottom. It takes more than one electron at once (negative U), and there the charge +1 lies 0.41 eV higher by a hydrogen-like estimate. No negative state was found to be stable in the gap.", "Counting from the valence-band top, the study from r²SCAN's energies, in HSE06's gap of 3.8 eV, has (+2/0) at 3.70 eV. That puts (+2/0) 0.07 eV below HSE06's conduction-band bottom.", "At a charge of +2, it has 4 O at 1.89 to 1.97 Å, and one Bi atom has moved 1.2 Å away from it. At a charge of 0, it has 3 O at 1.89 to 1.92 Å, and one Bi atom has moved 1.7 Å away from it.", "The defect's own relaxation in DD-RSH-CAM gained 0.45 eV at +2, 0.28 eV at +1 and 0.25 eV at 0."]}, "run_times": ["HSE06 single point, with a search for lower states, in our DFT code (112 atoms): 26 s on one H200.", "HSE06 relaxation, with a search for lower states, in our DFT code (112 atoms): 28 s on one H100.", "HSE06 band edges of the host in our DFT code (28 atoms): 61 s on 16 vCPUs (AMD EPYC).", "HSE06 relaxation of the host's own cell in our DFT code (28 atoms): 318 s on 8 vCPUs (AMD EPYC).", "HSE06 band edges of the host in our DFT code (28 atoms): 111 s on 8 vCPUs (AMD EPYC).", "HSE06 relaxation, with a search for lower states, in our DFT code, 3 runs (113 atoms): 4,698 to 6,684 s each on 8 vCPUs (Intel Xeon).", "DD-RSH-CAM single point, with a search for lower states, in our DFT code (112 atoms): 41 s on one H200.", "DD-RSH-CAM relaxation, with a search for lower states, in our DFT code (112 atoms): 42 s on one H100.", "DD-RSH-CAM band edges of the host in our DFT code (28 atoms): 129 s on 16 vCPUs (AMD EPYC).", "DD-RSH-CAM relaxation of the host's own cell in our DFT code (28 atoms): 524 s on 8 vCPUs (AMD EPYC).", "DD-RSH-CAM band edges of the host in our DFT code (28 atoms): 783 s on 8 vCPUs (Intel Xeon).", "DD-RSH-CAM relaxation, with a search for lower states, in our DFT code, 3 runs (113 atoms): 4,119 to 10,059 s each on 8 vCPUs (AMD EPYC, Intel Xeon).", "HSE06 single point of a reference in our DFT code (2 atoms): 24 s on 8 vCPUs (AMD EPYC).", "r²SCAN single point, with a search for lower states, in our DFT code, 3 runs (112 to 113 atoms): 124 to 387 s each on 8 vCPUs (AMD EPYC, Intel Xeon).", "r²SCAN single point of a reference in our DFT code (2 atoms): 4 s on 8 vCPUs (AMD EPYC)."]}